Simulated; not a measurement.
{"property": "core-level binding energies and their shifts (XPS)", "surface": "bare monoclinic ZrO₂(-111)", "species": "MeSH (methanethiol), after a reaction on the surface. It is split into CH3S (bonded to the surface's Zr) and H (bonded to the surface's O). Within the adsorbate 1 S–H bond opened.", "structure_from": "r²SCAN+rVV10 in our DFT code relaxed it, after a search with a learned potential. That search was for the whole adsorbate and met this product on the way, so other products may lie lower, and the barrier to it wasn't calculated. In that functional it lies at -1.60 eV from the clean slab and the free adsorbate.", "series": ["Core levels of the products of the adsorption of H2S and the thiols, RSH, on bare monoclinic ZrO₂(-111), changing the group R", "Core levels of the products of the adsorption of MeSH on bare oxides, changing the oxide"], "slab": "The slab was cut from the bulk crystal, with 3 trilayers, of which the lowest is held. Its back is bare and relaxed. Here its cell has 72 O, 36 Zr, C, S and 4 H in all, on 1.33 nm², which makes 0.75 of the added species per nm².", "definition": "A binding energy is the energy that takes one electron out of that atom's core shell, with the other electrons relaxed and the nuclei held, as in the main line of an X-ray photoelectron spectrum (XPS). It counts from the clean face's vacuum level, with the substrate's own lines held where they are on the clean face, as spectra are aligned in practice. A measured spectrum counts from the sample's Fermi level, and so lies several eV lower, so it's the distances between the lines here, the substrate's included, that compare with one. A shift is this line less the other, so that a positive one is a higher binding energy. Its initial-state part is the change in the depth of the shell's Kohn–Sham level without a hole, and its final-state part is the rest, which is negative where the hole is better screened. Satellites, multiplets and vibrations are left out.", "method": "Plane-wave PAW DFT in VASP 6.6.1, in r²SCAN, HSE06 and PBEsol, all on that one structure, with a cutoff of 450 eV, real-space projectors, Gaussian smearing of 0.05 eV, the Γ point, and the Coulomb kernel cut off across the vacuum. The PAW files are O, Zr_sv, C, S_GW and H. Each energy is the difference of two self-consistent total energies, with and without the hole (ΔSCF). The hole is spherical and has no spin, and the rest of the core is frozen. The runs have no spin. The electron leaves the slab. Our own classical correction turns the thin slab, with a hole in every cell, into a thick solid with one hole. It treats the hole as a charge in a layered dielectric (after Komsa and Pasquarello, Phys. Rev. Lett. 110, 095505, 2013), whose permittivity is the slab's own answer to a field in r²SCAN. With a hole the bands' fillings are held, with few or no empty bands, so VASP's warnings of too few bands and of their order are expected. The energy is minimised until a step gains under 3 meV, or for at most 16 steps (twice, if those still gain over 30), in PBEsol from the ground state's orbitals, and then in each other functional from the last one's. That aims at the state which grows out of the ground state, though where the hole pulls an empty level down, electrons can drift into it. Charges are Bader's, from critic2, and count the hole's own. They're only a rough guide to a shift, since a hole makes its atom's basin swell, and the border between two atoms of one element moves easily. So a species' gain of Bader electrons overstates what the hole draws from the slab, most of all where its atom is bonded to the surface. A bond here is a distance within about 0.4 Å of the sum of two covalent radii.", "scale": "The calculation gives only differences, so each functional is made to match one measured line of each element, which no shift depends on: S 2p3/2 at 170.2 eV in H2S gas (as given by Jolly, 1980); C 1s at 290.84 eV in CH4 gas (as given by Wang and Chong, 2025); Zr 3d5/2 at 178.8 eV from the Fermi level in zirconium (as given by the X-Ray Data Booklet), with HSE06 made to match r²SCAN on ZrCl4 gas instead; O 1s at 539.9 eV in H2O gas (as given by Ozaki et al., 2016). ", "known_errors": "Our lab check was on OH, water and small molecules on oxides, half of them on TiO₂. r²SCAN missed 14 measured shifts between two lines of one element in one sample by 0.30 eV on average, or 11% of their mean size (HSE06 by 0.31 eV and PBEsol by 0.29 eV), and by 1.1 at most, and had the right sign in 14 of the 14 of 0.2 eV or more. It missed 4 distances between lines of unlike elements by 0.34 eV on average, or 0.16% (HSE06 by 0.26 eV and PBEsol by 0.53 eV), and by 0.5 at most. That met our own marks. It had no case like this one, with such a species on this sort of substrate, so these values' errors may be larger. A transition metal's own line in a compound is less sure: r²SCAN missed 6 measured shifts of Ti, Cr, Fe and Co between gases by 0.45 eV on average, or 18% (HSE06 by 0.30 eV). The scale of Zr is set in a metallic crystal, and carries over to other materials less well. On such scales r²SCAN's binding energies of gases were off from measurements by -0.1 to +0.1 eV for Sn, -1.2 to -0.3 eV for Ti, -1.1 to -0.3 eV for Cr, +0.3 to +0.4 eV for Fe and +0.2 to +0.9 eV for Co (at most 0.3%), and no other element was tested. A distance between such a line and another element's has that error too, and shifts between like compounds should be surer. On the molecules by which we chose the PAW files, r²SCAN's shifts differed on average from those of all-electron PySCF, whose whole core relaxes, by 0.29 eV for S (6%; 6 molecules; 0.05 eV in the final-state part alone), 0.05 eV for C (1%; 10 molecules; 0.03 eV in the final-state part alone), 0.05 eV for Zr (2%; 4 molecules; 0.05 eV in the final-state part alone) and 0.03 eV for O (2%; 8 molecules; 0.05 eV in the final-state part alone). In tests on a few insulators and semiconductors, a line moved by 0.03 eV on average and 0.16 at most with the holes twice as far apart, at the same coverage (21 holes, in PBEsol); by 0.03 eV on average and 0.10 at most with a thicker slab (9 holes, in PBEsol); by 0.01 eV on average and 0.08 at most with a finer k-mesh (15 holes, in PBEsol); by 0.03 eV on average and 0.13 at most with a cutoff of 600 eV and exact projectors (9 holes, in r²SCAN). Between our thin slabs of one compound, the distance of the substrate's own lines from each other varies by up to about 0.4 eV (0.7 in SrTiO₃). No shift of a surface species from a free molecule was checked against measurements, and such a one also has the error of the face's vacuum level. The lines are for this coverage, and include the field of the species in the other cells. In three PBEsol tests outside metals, a quarter of the coverage moved a line by 0.14 to 0.37 eV, or 14 to 27% of the species' change to the vacuum level. A line also depends on its structure: bonds 0.02 Å shorter moved one molecule's Hf 4f by 0.22 eV.", "substrate": {"about": "Its own lines are of a hole on one atom near the clean slab's middle, which is only 4 Å under its outermost atoms, moved by their initial-state shifts to the mean of that element's atoms there.", "binding_energy_eV": {"Zr 3d5/2": {"r²SCAN": 186.73, "HSE06": 186.76, "PBEsol": 186.43}, "O 1s": {"r²SCAN": 535.15, "HSE06": 535.18, "PBEsol": 535.34}}, "standard_deviation_of_those_atoms'_levels_in_r²SCAN_eV": {"Zr": 0.09, "O": 0.29}, "electronic_permittivity_in_the_slab's_middle_in_r²SCAN": 4.9, "change_of_the_vacuum_level_from_the_clean_face's_in_r²SCAN_eV": -0.24}, "lines": [{"line": "S 2p3/2", "atom": "S1", "which_is": "S in CH3S, bonded to C, and to 2 Zr of the surface", "atoms_like_it_with_itself": 1, "bond_lengths_ang": {"C": [1.82], "surface Zr": [2.63, 3.06]}, "hydrogen_bonds": ["accepted from O, 2.44 Å from the H"], "height_over_the_clean_face's_outermost_heavy_atom_ang": 0.9, "binding_energy_eV": {"r²SCAN": 166.65, "HSE06": 166.69, "PBEsol": 166.81}, "shifts": [{"from": "free MeSH's S bonded to H and C", "eV": {"r²SCAN": -2.81, "HSE06": -2.78, "PBEsol": -2.69}, "initial-state_part_in_r²SCAN_eV": -0.38, "final-state_part_in_r²SCAN_eV": -2.43}], "in_r²SCAN": {"bader_charge_without_and_with_the_hole_e": [-0.6, -0.34], "species'_gain_of_bader_electrons_with_the_hole": 0.33, "correction_for_the_hole's_images_already_included_eV": 2.4}}, {"line": "C 1s", "atom": "C2", "which_is": "C in CH3S, bonded to 3 H and S", "atoms_like_it_with_itself": 1, "bond_lengths_ang": {"H": [1.09, 1.09, 1.1], "S": [1.82]}, "height_over_the_clean_face's_outermost_heavy_atom_ang": 1.9, "binding_energy_eV": {"r²SCAN": 290.07, "HSE06": 290.08, "PBEsol": 290.04}, "shifts": [{"from": "free MeSH's C bonded to 3 H and S", "eV": {"r²SCAN": -1.54, "HSE06": -1.51, "PBEsol": -1.56}, "initial-state_part_in_r²SCAN_eV": 0.2, "final-state_part_in_r²SCAN_eV": -1.74}], "in_r²SCAN": {"bader_charge_without_and_with_the_hole_e": [-0.19, -1.16], "species'_gain_of_bader_electrons_with_the_hole": 0.24, "correction_for_the_hole's_images_already_included_eV": 2.53}}, {"line": "Zr 3d5/2", "atom": "Zr3", "which_is": "surface Zr bonded to 7 O, and to S of the species", "atoms_like_it_with_itself": 1, "bond_lengths_ang": {"O": "2.06 to 2.30", "species S": [3.06]}, "height_over_the_clean_face's_outermost_heavy_atom_ang": -1.5, "binding_energy_eV": {"r²SCAN": 186.76, "HSE06": 186.79, "PBEsol": 186.43}, "shifts": [{"from": "the substrate's own line", "eV": {"r²SCAN": 0.03, "HSE06": 0.03, "PBEsol": 0.01}, "initial-state_part_in_r²SCAN_eV": 0.07, "final-state_part_in_r²SCAN_eV": -0.04}], "in_r²SCAN": {"bader_charge_without_and_with_the_hole_e": [2.64, 2.65], "correction_for_the_hole's_images_already_included_eV": 2.17}}, {"line": "O 1s", "atom": "O4", "which_is": "surface O bonded to H and 2 Zr", "atoms_like_it_with_itself": 1, "bond_lengths_ang": {"H": [0.97], "Zr": [2.15, 2.19]}, "hydrogen_bonds": ["donated to S, 2.44 Å from the H"], "height_over_the_clean_face's_outermost_heavy_atom_ang": 0.1, "binding_energy_eV": {"r²SCAN": 536.49, "HSE06": 536.51, "PBEsol": 536.53}, "shifts": [{"from": "the substrate's own line", "eV": {"r²SCAN": 1.34, "HSE06": 1.33, "PBEsol": 1.19}, "initial-state_part_in_r²SCAN_eV": 0.35, "final-state_part_in_r²SCAN_eV": 0.99}], "in_r²SCAN": {"bader_charge_without_and_with_the_hole_e": [-1.33, -0.85], "correction_for_the_hole's_images_already_included_eV": 2.27}}, {"line": "Zr 3d5/2", "atom": "Zr5", "which_is": "surface Zr bonded to 6 O, and to S of the species", "atoms_like_it_with_itself": 1, "bond_lengths_ang": {"O": [2.07, 2.14, 2.15, 2.16, 2.25, 2.26], "species S": [2.63]}, "height_over_the_clean_face's_outermost_heavy_atom_ang": -1.3, "binding_energy_eV": {"r²SCAN": 186.54, "HSE06": 186.56, "PBEsol": 186.24}, "shifts": [{"from": "the substrate's own line", "eV": {"r²SCAN": -0.19, "HSE06": -0.2, "PBEsol": -0.19}, "initial-state_part_in_r²SCAN_eV": -0.12, "final-state_part_in_r²SCAN_eV": -0.07}], "in_r²SCAN": {"bader_charge_without_and_with_the_hole_e": [2.59, 2.58], "correction_for_the_hole's_images_already_included_eV": 2.19}}], "agreement_of_the_functionals": {"shifts_whose_sign_they_agree_on": 4, "shifts_whose_sign_they_disagree_on": 0, "other_shifts_within_0.1_eV_of_zero_in_one_or_more": 1, "their_mean_span": "0.07 eV, or 6% of the shifts' mean size"}, "clean_face's_top_atoms'_binding_energies_in_r²SCAN_eV": ["O bonded to 2 Zr, 0.0 Å deep: 534.21", "Zr bonded to 6 O, 1.4 Å deep: 186.75", "O bonded to 3 Zr, 0.4 Å deep: 534.88", "Zr bonded to 7 O, 1.4 Å deep: 186.50", "O bonded to 4 Zr, 2.1 Å deep: 535.05", "O bonded to 3 Zr, 0.9 Å deep: 534.73", "O bonded to 3 Zr, 2.5 Å deep: 534.99"], "structure": {"about": "In Å, with z along the outward normal. The atoms with lines are numbered, and the rest of the species and the slab's nearest atoms follow.", "cell_ang": [[11.97, 0.0, 0.0], [-4.981, 11.115, 0.0], [0.0, 0.0, 22.0]], "atoms": ["S1 0.00 0.00 0.00", "C2 1.51 -0.15 1.01", "Zr3 0.11 1.92 -2.38", "O4 -1.09 2.83 -0.79", "Zr5 -0.03 -1.42 -2.21", "H 1.23 -0.21 2.06", "H 2.07 -1.04 0.74", "H 2.12 0.75 0.88", "H -1.13 2.15 -0.09", "O -1.31 0.43 -2.43", "O -2.00 -1.95 -1.87", "O 1.96 1.98 -1.39", "O 1.20 0.12 -3.05", "O 0.36 -3.44 -2.82", "Zr -2.69 3.78 -1.87", "O 1.96 -1.93 -1.52", "O 0.36 2.05 -4.60", "O -0.44 -1.55 -4.42", "O 1.03 3.92 -2.84", "O -1.62 3.06 -3.37", "O -1.29 5.38 -1.77", "Zr 3.07 0.02 -1.76", "O -3.81 1.90 -1.43", "O 4.60 -0.87 -0.89", "Zr 0.69 -3.38 -4.93", "Zr 3.12 3.52 -2.07", "Zr -3.24 -0.22 -2.11", "Zr 0.86 0.05 -5.19", "Zr 2.44 -3.92 -2.06", "Zr 1.37 4.01 -4.95", "O 2.00 -1.81 -5.09", "Zr -1.71 2.46 -5.39"]}, "run_times": ["the ground state of a slab in VASP, in PBEsol and then r²SCAN and then HSE06, with its answer to a field (114 atoms): 3,559 s on 16 vCPUs (AMD EPYC).", "a core hole of a slab in VASP, in PBEsol and then r²SCAN and then HSE06, 5 runs (114 atoms): 1,601 to 1,979 s each on 16 vCPUs (AMD EPYC, Intel Xeon)."]}